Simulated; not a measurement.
{"formula": "Y3SnTe2", "space_group": "Immm", "property": "orbital make-up of the electronic states", "method": {"name": "r²SCAN+rVV10, with Löwdin's projections of the states", "program": "our DFT code", "known_error": "In our tests on 61 crystals, our DFT code and VASP agreed within 0.05 eV on a centre and 1 point on a share nine times in ten, but another choice of orbitals often changes a share by 10 to 60% of itself, and typically moves a centre by 0.1 eV, or by 0.3 for an early metal's d and 0.7 for a metal's p."}, "notes": ["Our DFT code projects the states on free atoms' orbitals, made orthogonal by Löwdin's method, and our own script averages over energy, so counts and shares are approximate.", "A shell's centre is the mean energy of the middle 80% of its filled states, over all its element's atoms, and its marks are the means around their 10% and 90% points. Its count includes its share of the bonds, so a formally empty shell has one too.", "Energies are from the Fermi level, and states are counted down to −17 eV. A shell may have gaps between its marks, so its centre is a mean and needn't be a level. Weight in a distant band can pull a mark far out, and the centre too.", "Densities of states are of both spins, and are converged to about 5%, except beside narrow peaks and in dips. Those at the Fermi level are averaged over about 0.1 eV, so beside a steep edge they take in its tail.", "The rest of the states lies in shells that aren't named, such as most elements' outer s, or in no orbital, as between the atoms. Most metals' empty p shells aren't projected on, so their neighbours' counts and shares take in part of that weight.", "The d shell of Y is wide enough to take in part of the neighbours' states, so its weight in the filled states and at the Fermi level can be too high.", "These states are calculated without spin–orbit coupling, which would split Sn 5p and Te 5p."], "structure": {"cell": {"a": 4.378, "b": 6.153, "c": 13.121}, "sites": [["Y", "2a", 0, 0, 0], ["Y", "4i", 0, 0, 0.342], ["Sn", "2d", 0.5, 0, 0.5], ["Te", "4j", 0.5, 0, 0.1693]], "relaxed_in": "r²SCAN+rVV10", "starting_structure": "a calculated one from the Alexandria database"}, "values": {"filled_shells": {"Y 4d": {"electrons_per_atom": 2.1, "centre_eV": -3.09, "lower_mark_eV": null, "upper_mark_eV": -0.7}, "Sn 5s": {"electrons_per_atom": 1.4, "centre_eV": -7.67, "lower_mark_eV": -8.0, "upper_mark_eV": -6.2}, "Sn 5p": {"electrons_per_atom": 3.3, "centre_eV": -1.97, "lower_mark_eV": -3.8, "upper_mark_eV": -1.2}, "Te 5s": {"electrons_per_atom": 1.6, "centre_eV": -12.68, "lower_mark_eV": -13.0, "upper_mark_eV": -12.3}, "Te 5p": {"electrons_per_atom": 4.5, "centre_eV": -4.36, "lower_mark_eV": -5.4, "upper_mark_eV": -3.2}}, "states_at_the_fermi_level_per_eV_per_atom": 0.31, "mean_states_per_eV_per_atom_in_ranges_from_the_fermi_level": {"−1.5 to 0 eV": 0.24, "−0.3 to 0 eV": 0.25, "0 to 0.3 eV": 0.37, "0 to 1.5 eV": 0.65}, "shares_at_the_fermi_level_percent": {"Y 4d": 81, "Sn 5p": 7, "Te 5p": 6, "the rest": 6}, "states_at_the_fermi_level_per_eV_per_atom_of_its_element": {"Y 4d": 0.5, "Sn 5s": 0.004, "Sn 5p": 0.12, "Te 5s": 0.003, "Te 5p": 0.061}}, "ground_state": {"method": "r²SCAN+rVV10", "program": "our DFT code", "energy_above_hull_meV_per_atom": 0, "magnetic_order": "none"}, "notes_on_the_results": {"notes": ["Part of Y 4d lies far down, among the s bands, which pull its lower mark down to −8.1 eV, so that isn't given as a value.", "Within 1.5 eV of the Fermi level the density of states, per eV and atom and averaged over about 0.1 eV, is highest (1.09) at the upper end of that range. Within 1.5 eV of the Fermi level it is lowest (0.13) at −0.80 eV."]}, "run_times": {"this_property": ["Our DFT code, r²SCAN+rVV10 single point with density of states (6 atoms, 9×9×9 k-mesh, 16×16×16 k-mesh for the density of states): 38 s on 16 vCPUs (Intel Xeon)."]}}